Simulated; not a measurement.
{"formula": "PbCd6O8", "space_group": "Fm-3m", "property": "relaxed structure and formation energy", "method": {"name": "r²SCAN", "program": "our DFT code", "known_error": "On oxides and halides in our tests, it missed measured formation enthalpies by 0.07 eV per atom and volumes by 1% on average. Its competing phases and elements may have used any of our builds. Put on one zero, their energies agreed within 0.13 meV per atom in nine of ten, but about one magnetic run in fifty ended in another state."}, "notes": ["A learned potential took the relaxation's first steps, and DFT finished it. No distortion of lower symmetry was looked for, except any that an order of spins or orbitals brings, so the crystal may be unstable against one.", "The values with spin–orbit coupling rest on a further run, with no atom moved. All the others leave it out. In our tests on six compounds, our DFT code and VASP differed by 0.01 eV per atom on average in the coupling's effect on the formation energy.", "The hull is built from a list of measured and predicted phases of these elements, in the same method. Most of those were relaxed by a learned potential and then loosely by DFT, which in a few left the potential's cell as it was.", "Without spin–orbit coupling, which lowers free atoms of Tl, Pb, Bi and Po, the cohesive energy is too high.", "A label such as O1 counts that element's sites, in the structure's order.", "The formation energy is relative to fcc Pb, hcp Cd and O₂ molecules.", "Our list of phases has no other structure of this formula, so none was compared.", "The gap of an oxide of Zn, Cd, In or tetravalent Sn in r²SCAN is often half the real one."], "caution": "Some of these results are doubtful; see the notes after them.", "structure": {"cell": {"a": 9.423}, "sites": [["Pb", "4a", 0, 0, 0], ["Cd", "24d", 0, 0.25, 0.25], ["O", "8c", 0.25, 0.25, 0.25], ["O", "24e", 0.2314, 0, 0]], "relaxed_in": "r²SCAN", "before_relaxation": {"source": "a calculated one from the Alexandria database", "space_group": "Fm-3m", "cell": {"a": 9.575}, "sites": [["Pb", "4a", 0, 0, 0], ["Cd", "24d", 0, 0.25, 0.25], ["O", "8c", 0.25, 0.25, 0.25], ["O", "24e", 0.2311, 0, 0]]}}, "values": {"formation_energy_eV_per_atom": -1.192, "energy_above_hull_meV_per_atom": 27, "cohesive_energy_eV_per_atom": 3.32, "band_gap_eV": 0.42, "gap_is_direct": true, "least_direct_gap_eV": 0.42, "density_g_per_cm3": 8.02, "volume_Å3_per_atom": 13.94, "magnetic_order": "none", "formation_energy_with_spin_orbit_eV_per_atom": -1.173, "band_gap_with_spin_orbit_eV": 0.4, "least_direct_gap_with_spin_orbit_eV": 0.4, "dimensions_of_bonding": 3, "is_polar": false, "nearest_neighbours_Å": {"Pb–O": 2.18, "Cd–O": 2.36}, "neighbours": {"Pb": "6 O at 2.18 Å [PbO₆ octahedron]", "Cd": "6 O at 2.36 Å [CdO₆ octahedron, angles 82 to 98°]", "O1": "6 Cd at 2.36 Å", "O2": "1 Pb at 2.18 Å and 4 Cd at 2.36 Å"}, "shortest_distances_of_other_pairs_Å": {"Pb–Cd": 3.33, "Cd–Cd": 3.33}, "lowest_mixture_of_other_formulas": [{"formula": "CdO", "space_group": "Fm-3m", "share_of_atoms": 0.533, "formation_energy_eV_per_atom": -1.257, "structure_is_from": "the Materials Project"}, {"formula": "PbCd2O4", "space_group": "Pbam", "share_of_atoms": 0.467, "formation_energy_eV_per_atom": -1.175, "structure_is_from": "the Materials Project"}], "energy_above_that_mixture_meV_per_atom": 27}, "notes_on_the_results": {"notes": ["With a gap as narrow as this crystal's, r²SCAN can put the wrong valley lowest, as it does in Ge.", "Through its 6 O, Pb shares edges with 12 Cd. Through its 6 O, Cd shares edges with 2 Pb and 8 Cd, and corners with 6 Cd (Cd–O–Cd 172 to 180°).", "The relaxed crystal is itself among the listed phases, one from Alexandria.", "No moments survive from a start with parallel spins.", "The band gap is direct, at Γ.", "Spin–orbit coupling changes the gap by at most a third, and on average narrows the direct gaps by under a third of the least one, so the bands are taken not to be inverted by it."]}, "run_times": {"relaxation_and_ground_state": ["The learned potential PET-MAD, first guess at the structure, which DFT may not use (15 atoms): 13 s on 4 vCPUs (Intel Xeon).", "Our DFT code, r²SCAN single point, 3 runs (15 atoms): from 4 s (4×4×4 k-mesh) to 9 s (4×4×4 k-mesh, spin-polarised) on 4 vCPUs, summing to 20 s.", "Our DFT code, r²SCAN relaxation (15 atoms, 5×5×5 k-mesh, 4 steps): 7 s on 4 vCPUs (AMD EPYC 9R45).", "Our DFT code, r²SCAN single point with band energies, 2 runs (15 atoms, 5×5×5 k-mesh): 7 s (bands at 2 k-points) and 17 s (bands at 29 k-points) on 4 vCPUs.", "Our DFT code, r²SCAN+SOC single point with band energies, 2 runs (15 atoms, 4×4×4 k-mesh): 16 s (bands at 5 k-points) and 17 s (with a search for the band edges over many further k-points) on 4 vCPUs (Intel Xeon 6975P-C).", "Together these used 6.5 vCPU-minutes."]}}